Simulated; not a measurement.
{"material": "amorphous SiO₂/largely crystalline HfO₂ with an oxide layer of 50% Gd and 50% Sm", "family": "dipole layers between amorphous silica and largely crystalline hafnia", "design": {"dopant": "Sm", "codopant": "Gd", "share": 50}, "added_cations_1e14_per_cm2": {"Gd": 3.63, "Sm": 3.63}, "method": "Learned potentials made this structure. NEP89 quenched the two films, and PET-MAD relaxed them, and then, with every mass set to 25 u, melted the middle of the stack at 5000 K, held it at 3200 K for 4.5 ps, cooled it to 1400 K in 9 ps and then to 100 K, and relaxed it. r²SCAN in VASP at 420 eV (PAW, Γ point, dipole correction) then relaxed it for up to 12 steps, towards 0.12 eV/Å. Atoms tagged 0 stayed where the potentials put them, and those tagged 2 moved as one body. A threshold shift is the vacuum step of a blank, which is the same stack with a layer of HfO₂, less this stack's. The learned potential is poor for open 4f shells, so it melted Y in place of Gd, and only the DFT relaxation tells the two apart. There Gd is trivalent, with its 4f electrons held in the core, so their levels are left out of the gap. The learned potential is poor for open 4f shells, so it melted Y in place of Sm, and only the DFT relaxation tells the two apart. There Sm is trivalent, with its 4f electrons held in the core, so their levels are left out of the gap. Our DFT code has no PAW file of Eu, Gd or Yb with 4f in the core, so VASP calculated these cells. The undoped ones are our DFT code's.", "check_against_measurements": "This method missed its check: for six elements, differences between mean shifts were 0.32 V off, where 0.25 was allowed and predicting no change gives 0.44. That supports a large change's direction, and not its size. The other quantities are unchecked. Measured with Gd alone, in other stacks: about −0.35 V from a cap of unknown dose, though +0.11 V without the gate's silicon overlayer (Caraveo-Frescas et al., Applied Physics Letters, 2012). No measured shift was compared for Sm.", "limits": "There is no silicon channel, gate metal or fixed charge, and the layer was put at the interface by hand. The potentials have no explicit long-range electrostatics. PET-MAD's energies favour large dipoles more than r²SCAN's do, so it probably exaggerates differences between layers. The slab's free faces can set its gap. The melt's height is fixed by an assumed volume for each oxide, which the added thickness mostly repeats.", "note": "This is one small glass. Its step scatters from glass to glass by 0.6 to 1.2 V, depending on the layer, so only the mean of many is a prediction. A state's shares are of its weight inside VASP's PAW spheres, and another division would give other shares.", "caution": "Some of these results are doubtful; see the notes after them.", "zero_of_the_shifts": "The blank only adds HfO₂ to HfO₂, which should shift nothing, yet its vacuum step lies 0.26 ± 0.05 V from that of the stack with no layer, for an unknown cause. So the zero of these shifts is unsure by about that much, and those from the blank were mostly more negative than the measured ones.", "threshold_shift_of_all_cells_V": {"mean": -0.564, "standard_error": 0.083, "cells": 127, "mean_from_the_stack_with_no_layer": -0.296}, "r2SCAN": {"vacuum_step_hafnia_less_silica_eV": -2.045, "slab_gap_eV": 3.574, "highest_filled_state_shares": {"O": 0.98, "Si": 0.0, "Hf": 0.0, "Gd": 0.01, "Sm": 0.01}, "lowest_empty_state_shares": {"O": 0.12, "Si": 0.0, "Hf": 0.86, "Gd": 0.01, "Sm": 0.0}, "threshold_shift_V": 0.364, "largest_force_left_eV_per_angstrom": 0.243, "dopants": {"Gd": {"effective_coordination_number": 5.95, "oxygen_bond_angstrom": 2.326, "share_of_its_oxygens_on_Si": 0.65, "share_of_its_oxygens_on_Hf": 0.43}, "Sm": {"effective_coordination_number": 5.04, "oxygen_bond_angstrom": 2.308, "share_of_its_oxygens_on_Si": 0.75, "share_of_its_oxygens_on_Hf": 0.3}}, "Si_O_Si_bridges": 37, "oxygens_on_one_Si": 22, "O_O_bonds": 0}, "structure_from_the_learned_potentials": {"cell_angstrom": [10.5, 10.5, 30.0], "elements": "O O Si O O Si O Si Si O O O Si O O O O O O O O O O Si O O O O O Si Si O Si Si O O O O Si O O O O Si Si O Si Si Si O O Si Si O Si O O O Si O O O Si O Si O O Si O O O Si O O Hf O O O Hf O Hf O O O O O O Hf O O Hf O O O O O Hf O Hf O Hf O Hf O Hf Hf O Hf Hf Hf O Hf O O Hf O O Hf O Hf O Hf O O O O O O O O Hf Hf O Hf O O O O Hf O Hf O O O O O O O O Gd O Gd Gd Sm O O Sm O Sm O Sm Gd O O", "tags": "10111001000001111011110001100110010111100010001010000010110100100001101012122121121112211211112112221122221222212121212211221221111211122221121211111111111111111111", "positions_angstrom": [[0.091, 10.288, 16.43], [4.267, 9.809, 9.025], [1.918, 2.493, 14.338], [9.607, 5.057, 13.683], [0.572, 2.804, 13.473], [1.011, 0.326, 6.978], [6.202, 9.382, 7.105], [7.003, 0.048, 12.166], [4.406, 6.244, 7.446], [1.91, 1.123, 5.876], [3.037, 5.492, 7.837], [6.726, 3.792, 5.417], [10.164, 8.204, 6.865], [1.193, 6.556, 10.076], [8.105, 9.508, 11.408], [2.605, 1.046, 14.025], [9.084, 3.487, 11.629], [7.624, 4.59, 7.835], [2.707, 8.966, 10.715], [7.301, 10.201, 13.718], [9.542, 8.333, 14.826], [2.749, 0.968, 10.54], [8.337, 10.475, 8.095], [10.288, 6.881, 9.406], [7.386, 8.302, 9.144], [1.932, 4.045, 9.579], [5.479, 10.124, 11.797], [5.408, 3.419, 7.699], [9.9, 5.67, 8.4], [4.206, 7.855, 14.697], [3.211, 4.931, 15.443], [10.489, 1.35, 7.683], [3.357, 1.663, 6.403], [1.942, 5.243, 10.693], [8.288, 2.269, 6.763], [0.985, 4.713, 11.868], [3.402, 5.737, 11.127], [8.371, 9.165, 17.296], [7.834, 8.074, 10.673], [9.252, 4.658, 5.913], [2.946, 2.609, 7.684], [0.332, 9.541, 6.252], [6.727, 7.366, 11.637], [2.288, 4.052, 8.012], [7.985, 3.82, 6.445], [8.599, 2.178, 9.399], [7.92, 2.778, 10.739], [4.647, 9.438, 7.484], [2.762, 10.184, 9.599], [0.233, 6.815, 6.23], [1.908, 10.267, 8.202], [6.268, 4.406, 8.688], [8.918, 1.454, 8.002], [4.84, 5.424, 6.081], [6.951, 6.144, 17.085], [10.433, 8.205, 8.479], [3.515, 8.814, 15.822], [6.718, 3.805, 10.146], [7.622, 9.087, 7.758], [9.187, 7.166, 10.58], [4.16, 0.255, 6.631], [5.475, 5.844, 8.655], [10.264, 4.019, 12.662], [4.175, 7.852, 7.237], [10.364, 5.351, 6.868], [8.543, 8.26, 6.706], [1.026, 4.237, 7.011], [9.726, 8.922, 16.317], [5.782, 8.264, 14.835], [4.233, 2.712, 5.487], [7.272, 1.58, 11.627], [5.255, 3.833, 6.102], [4.037, 6.228, 14.924], [6.604, 0.781, 24.523], [4.073, 4.28, 19.3], [6.607, 4.28, 24.533], [1.353, 0.779, 24.523], [5.438, 4.107, 20.947], [2.648, 9.521, 24.154], [2.697, 4.332, 20.724], [6.93, 6.08, 20.48], [9.374, 2.528, 22.764], [5.467, 0.818, 20.887], [7.381, 1.09, 16.694], [5.857, 7.383, 17.414], [9.045, 7.78, 24.575], [6.652, 6.027, 22.571], [6.24, 2.602, 17.136], [5.435, 5.829, 19.222], [6.649, 9.53, 22.566], [1.639, 6.145, 20.46], [0.266, 0.846, 20.98], [2.752, 7.982, 20.288], [5.343, 9.545, 18.903], [6.653, 2.537, 22.569], [0.129, 2.577, 18.846], [9.607, 7.752, 19.026], [1.401, 6.025, 22.571], [2.651, 2.524, 24.157], [6.605, 7.782, 24.524], [6.705, 9.6, 20.488], [7.873, 2.829, 18.578], [7.9, 9.527, 24.15], [4.121, 9.523, 22.764], [10.487, 0.778, 23.05], [7.901, 2.526, 24.154], [3.737, 4.209, 16.846], [7.901, 6.027, 24.156], [2.649, 6.022, 24.159], [10.486, 7.777, 23.05], [3.794, 7.774, 24.581], [4.058, 0.823, 19.135], [3.799, 4.273, 24.583], [0.146, 5.974, 19.121], [5.235, 7.775, 23.053], [0.251, 7.783, 20.878], [4.123, 6.025, 22.77], [6.857, 2.543, 20.442], [1.352, 7.774, 24.526], [10.49, 4.278, 23.054], [2.98, 5.992, 18.812], [1.456, 9.691, 20.361], [9.045, 0.775, 24.574], [9.372, 9.529, 22.758], [7.945, 7.939, 20.277], [3.793, 0.769, 24.577], [1.403, 2.534, 22.57], [2.768, 0.798, 20.7], [3.737, 8.254, 13.19], [2.58, 10.106, 18.468], [4.389, 7.556, 19.06], [5.24, 4.277, 23.057], [2.821, 2.598, 18.858], [1.438, 2.489, 20.504], [10.366, 9.594, 19.1], [4.125, 2.527, 22.77], [1.399, 9.525, 22.567], [9.048, 4.276, 24.577], [5.234, 0.775, 23.051], [5.456, 7.75, 20.858], [9.39, 4.265, 19.061], [1.356, 4.277, 24.532], [8.002, 6.079, 18.486], [9.373, 6.027, 22.767], [1.667, 5.343, 15.783], [1.51, 2.195, 15.908], [7.811, 6.566, 15.788], [6.472, 4.585, 16.877], [3.049, 3.708, 14.326], [10.002, 5.96, 15.569], [5.39, 2.574, 18.964], [3.43, 10.474, 12.315], [6.123, 9.649, 16.595], [2.315, 0.079, 16.28], [0.164, 4.186, 20.891], [10.411, 7.662, 17.12], [4.408, 7.571, 11.196], [7.972, 4.353, 20.611], [7.64, 8.023, 13.79], [7.86, 0.629, 19.991], [1.466, 3.734, 17.315], [9.178, 0.833, 18.125], [4.687, 1.005, 17.018], [9.861, 4.409, 17.106]]}, "structure_after_r2SCAN": {"cell_angstrom": [10.5, 10.5, 30.0], "elements": "O O Si O O Si O Si Si O O O Si O O O O O O O O O O Si O O O O O Si Si O Si Si O O O O Si O O O O Si Si O Si Si Si O O Si Si O Si O O O Si O O O Si O Si O O Si O O O Si O O Hf O O O Hf O Hf O O O O O O Hf O O Hf O O O O O Hf O Hf O Hf O Hf O Hf Hf O Hf Hf Hf O Hf O O Hf O O Hf O Hf O Hf O O O O O O O O Hf Hf O Hf O O O O Hf O Hf O O O O O O O O Gd O Gd Gd Sm O O Sm O Sm O Sm Gd O O", "tags": "10111001000001111011110001100110010111100010001010000010110100100001101012122121121112211211112112221122221222212121212211221221111211122221121211111111111111111111", "positions_angstrom": [[-0.537, 10.48, 16.485], [4.267, 9.809, 9.025], [1.604, 2.569, 14.333], [9.406, 5.225, 13.616], [0.286, 2.902, 13.464], [1.011, 0.326, 6.978], [6.202, 9.382, 7.105], [6.848, 0.044, 12.15], [4.406, 6.244, 7.446], [1.91, 1.123, 5.876], [3.037, 5.492, 7.837], [6.726, 3.792, 5.417], [10.164, 8.204, 6.865], [1.205, 6.551, 10.06], [7.947, 9.428, 11.489], [2.305, 1.136, 14.011], [8.886, 3.515, 11.65], [7.624, 4.59, 7.835], [2.567, 9.032, 10.671], [7.07, 10.291, 13.729], [9.191, 8.423, 14.881], [2.765, 1.022, 10.517], [8.337, 10.475, 8.095], [10.288, 6.881, 9.406], [7.386, 8.302, 9.144], [1.88, 4.023, 9.57], [5.334, 10.063, 11.789], [5.408, 3.419, 7.699], [9.9, 5.67, 8.4], [3.817, 7.881, 14.671], [2.825, 4.996, 15.512], [10.489, 1.35, 7.683], [3.357, 1.663, 6.403], [1.845, 5.192, 10.705], [8.288, 2.269, 6.763], [0.777, 4.727, 11.801], [3.297, 5.62, 11.215], [7.738, 9.314, 17.204], [7.781, 8.012, 10.67], [9.252, 4.658, 5.913], [2.946, 2.609, 7.684], [0.332, 9.541, 6.252], [6.624, 7.263, 11.534], [2.288, 4.052, 8.012], [7.985, 3.82, 6.445], [8.599, 2.178, 9.399], [7.833, 2.749, 10.706], [4.647, 9.438, 7.484], [2.761, 10.236, 9.577], [0.233, 6.815, 6.23], [1.908, 10.267, 8.202], [6.268, 4.406, 8.688], [8.918, 1.454, 8.002], [4.84, 5.424, 6.081], [6.39, 6.277, 17.079], [10.433, 8.205, 8.479], [3.118, 8.843, 15.799], [6.647, 3.771, 10.132], [7.622, 9.087, 7.758], [9.171, 7.162, 10.574], [4.16, 0.255, 6.631], [5.475, 5.844, 8.655], [10.037, 4.123, 12.635], [4.175, 7.852, 7.237], [10.364, 5.351, 6.868], [8.543, 8.26, 6.706], [1.026, 4.237, 7.011], [9.173, 9.072, 16.36], [5.369, 8.362, 14.811], [4.233, 2.712, 5.487], [7.161, 1.527, 11.542], [5.255, 3.833, 6.102], [3.68, 6.273, 14.996], [5.867, 0.903, 24.503], [3.403, 4.389, 19.365], [5.87, 4.402, 24.513], [0.616, 0.9, 24.503], [4.726, 4.226, 20.96], [1.912, 9.643, 24.134], [1.968, 4.455, 20.733], [6.239, 6.227, 20.477], [8.638, 2.65, 22.744], [4.735, 0.919, 20.888], [6.59, 1.29, 16.683], [5.271, 7.481, 17.426], [8.309, 7.902, 24.555], [5.916, 6.149, 22.551], [5.467, 2.81, 17.14], [4.738, 5.957, 19.246], [5.912, 9.652, 22.546], [0.953, 6.261, 20.456], [-0.457, 0.965, 20.98], [2.049, 8.06, 20.278], [4.658, 9.635, 18.903], [5.916, 2.659, 22.549], [-0.564, 2.689, 18.858], [8.931, 7.874, 19.066], [0.664, 6.146, 22.551], [1.914, 2.646, 24.137], [5.868, 7.904, 24.504], [5.986, 9.725, 20.482], [7.176, 2.997, 18.589], [7.164, 9.649, 24.129], [3.384, 9.645, 22.744], [9.75, 0.9, 23.029], [7.165, 2.648, 24.133], [3.334, 4.234, 16.915], [7.164, 6.149, 24.136], [1.913, 6.144, 24.138], [9.749, 7.899, 23.03], [3.058, 7.896, 24.561], [3.366, 0.922, 19.17], [3.062, 4.395, 24.563], [-0.548, 6.094, 19.163], [4.498, 7.897, 23.033], [-0.446, 7.907, 20.884], [3.387, 6.147, 22.75], [6.171, 2.679, 20.43], [0.616, 7.896, 24.506], [9.753, 4.4, 23.034], [2.303, 6.066, 18.807], [0.748, 9.795, 20.357], [8.309, 0.897, 24.554], [8.636, 9.65, 22.738], [7.229, 8.087, 20.268], [3.057, 0.891, 24.556], [0.667, 2.656, 22.55], [2.03, 0.893, 20.709], [3.394, 8.224, 13.144], [1.934, 10.124, 18.533], [3.697, 7.667, 19.051], [4.503, 4.399, 23.037], [2.169, 2.69, 18.945], [0.718, 2.588, 20.512], [9.639, 9.727, 19.14], [3.389, 2.649, 22.75], [0.662, 9.647, 22.547], [8.312, 4.398, 24.557], [4.498, 0.897, 23.031], [4.741, 7.885, 20.852], [8.704, 4.384, 19.056], [0.62, 4.399, 24.512], [7.364, 6.21, 18.517], [8.637, 6.149, 22.747], [1.281, 5.457, 15.803], [1.091, 2.287, 15.868], [7.328, 6.67, 15.823], [5.912, 4.727, 16.865], [2.722, 3.789, 14.385], [9.575, 6.111, 15.576], [4.709, 2.693, 18.995], [3.255, 10.503, 12.34], [5.464, 9.759, 16.592], [1.783, 0.107, 16.266], [-0.572, 4.274, 20.892], [9.838, 7.84, 17.23], [4.249, 7.539, 11.09], [7.253, 4.497, 20.607], [7.287, 8.048, 13.754], [7.109, 0.773, 19.978], [0.883, 3.825, 17.346], [8.454, 0.997, 18.084], [3.909, 1.111, 17.092], [9.256, 4.561, 17.123]]}, "notes_on_the_results": {"known_limit": "Where our DFT code holds a lanthanide's 4f shell in the core, it uses pslibrary's PAW files with an added f projector. That projector was set by agreement with VASP, so a repeat in VASP isn't wholly independent. "}, "run_times": ["melt and quench of 2 cells with the learned potential PET-MAD, 64 runs (164 atoms): 3,923 to 6,856 s each on 4 vCPUs (AMD EPYC).", "r²SCAN relaxation in VASP, 127 runs (164 atoms): 1,276 to 7,498 s each on 16 vCPUs (AMD EPYC, Intel Xeon).", "HSE06 single point in VASP, 4 runs (164 atoms): 1,474 to 2,266 s each on 16 vCPUs (AMD EPYC)."]}